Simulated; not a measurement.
{"formula": "NaAgZrTe3", "space_group": "P2_1/m", "property": "orbital make-up of the electronic states", "method": {"name": "r²SCAN+rVV10, with Löwdin's projections of the states", "program": "our DFT code", "known_error": "In our tests on 61 crystals, our DFT code and VASP agreed within 0.05 eV on a centre and 1 point on a share nine times in ten, but another choice of orbitals often changes a share by 10 to 60% of itself, and typically moves a centre by 0.1 eV, or by 0.3 for an early metal's d and 0.7 for a metal's p."}, "notes": ["Our DFT code projects the states on free atoms' orbitals, made orthogonal by Löwdin's method, and our own script averages over energy, so counts and shares are approximate.", "A shell's centre is the mean energy of the middle 80% of its filled states, over all its element's atoms, and its marks are the means around their 10% and 90% points. Its count includes its share of the bonds, so a formally empty shell has one too.", "Energies are from the valence-band top, and states are counted down to −12 eV, or −17 for Zr 4d, Te 5s and Te 5p. A shell may have gaps between its marks, so its centre is a mean and needn't be a level. Weight in a distant band can pull a mark far out, and the centre too.", "The shares of the highest filled and the lowest empty state are means over any states that are degenerate with them. Those within 0.3 eV can differ, since a flatter band nearby can outweigh that state.", "The rest of the states lies in shells that aren't named, such as most elements' outer s, or in no orbital, as between the atoms. Most metals' empty p shells aren't projected on, so their neighbours' counts and shares take in part of that weight.", "These states are calculated without spin–orbit coupling, which would split Te 5p, and could mix or swap the make-up of the band edges.", "The remaining notes are on the crystal's structure and ground state.", "The ground state's two gaps alone don't show whether spin–orbit coupling has inverted the bands.", "r²SCAN+rVV10 puts Cu's and Ag's filled d levels too high, so such a compound's gap is typically 0.6 to 1.1 eV too narrow, and can close.", "With spin–orbit coupling a gap in r²SCAN+rVV10 is usually too narrow, unless the bands are inverted, so it needn't be nearer the real one than the gap without."], "structure": {"cell": {"a": 8.224, "b": 4.146, "c": 10.254, "beta": 106.16}, "sites": [["Na", "2e", 0.2415, 0.25, 0.288], ["Ag", "2e", 0.08, 0.25, 0.5945], ["Zr", "2e", 0.6917, 0.25, 0.1762], ["Te", "2e", 0.0764, 0.25, 0.8614], ["Te", "2e", 0.5735, 0.25, 0.868], ["Te", "2e", 0.7126, 0.25, 0.4582]], "relaxed_in": "r²SCAN+rVV10", "starting_structure": "a calculated one, made by putting other elements into a structure from the Materials Project or the Crystallography Open Database and relaxing it with the learned potential PET-OMat"}, "values": {"filled_shells": {"Ag 4d": {"electrons_per_atom": 9.8, "centre_eV": -4.79, "lower_mark_eV": -5.5, "upper_mark_eV": -3.1}, "Zr 4d": {"electrons_per_atom": 2.8, "centre_eV": -2.8, "lower_mark_eV": null, "upper_mark_eV": -1.2}, "Te 5s": {"electrons_per_atom": 1.8, "centre_eV": -11.16, "lower_mark_eV": -11.7, "upper_mark_eV": -8.6}, "Te 5p": {"electrons_per_atom": 4.6, "centre_eV": -2.61, "lower_mark_eV": -4.7, "upper_mark_eV": -1.0}}, "shares_within_0.3_eV_of_the_valence_band_top_percent": {"Te 5p": 75, "Zr 4d": 15, "Ag 4d": 8, "the rest": 2}, "shares_within_0.3_eV_of_the_conduction_band_bottom_percent": {"Zr 4d": 79, "Te 5p": 12, "Ag 4d": 1, "Te 5s": 1, "the rest": 8}, "shares_of_the_highest_filled_state_percent": {"Te 5p": 70, "Zr 4d": 20, "Ag 4d": 10, "the rest": 1}, "shares_of_the_lowest_empty_state_percent": {"Zr 4d": 82, "Te 5p": 8, "Te 5s": 1, "Ag 4d": 1, "the rest": 8}}, "ground_state": {"method": "r²SCAN+rVV10", "program": "our DFT code", "energy_above_hull_meV_per_atom": 0, "magnetic_order": "none"}, "notes_on_the_results": {"notes": ["Part of Zr 4d lies far down, among the s bands, which pull its lower mark down to −7.4 eV, so that isn't given as a value."]}, "run_times": {"this_property": ["Our DFT code, r²SCAN+rVV10 single point with density of states (12 atoms, 84 k-points, 588-point k-mesh for the density of states): 32 s on 16 vCPUs (AMD EPYC)."]}}